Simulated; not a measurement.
{"formula": "CsNa2SbO4", "space_group": "I-42m", "property": "effective masses", "method": {"name": "r²SCAN without spin–orbit coupling or phonons, as the bare bands' conductivity masses, averaged over each edge's carriers at 300 K", "program": "The DFT code and BoltzTraP2 26.3.1", "known_error": "In our tests against HSE06 with spin–orbit coupling, r²SCAN's mean masses were 8% off for the electrons of 12 semiconductors and 13% off for the holes of nine, which were mostly too light."}, "notes": ["A carrier's mass is the harmonic mean over directions.", "The distance to the next band is the least at one k-point, among the states within 0.1 eV of the edge.", "Spin–orbit coupling on its heavy atoms can change the masses markedly.", "The remaining notes are on the crystal's structure and ground state.", "The gap in r²SCAN is typically 20 to 30% too narrow, by our tests."], "values": {"electron_mass_mₑ": 0.47, "electron_masses_by_direction_mₑ": {"in the ab plane": 0.48, "along c": 0.45}, "electron_density_of_states_mass_mₑ": 0.46, "effective_density_of_conduction_states_at_300_K_per_cm3": 7.9e+18, "conduction_bottom_at": "Γ", "distance_to_the_next_conduction_band_eV": 3.62, "hole_mass_mₑ": 2.1, "hole_masses_by_direction_mₑ": {"in the ab plane": 1.7, "along c": 4.8}, "hole_density_of_states_mass_mₑ": 11, "effective_density_of_valence_states_at_300_K_per_cm3": 9.1e+20, "valence_top_at": "Γ", "distance_to_the_next_valence_band_eV": 0.0}, "structure": {"cell": {"a": 6.032, "c": 7.985}, "sites": [["Cs", "2a", 0, 0, 0], ["Na", "4d", 0, 0.5, 0.25], ["Sb", "2b", 0, 0, 0.5], ["O", "8i", 0.1794, 0.1794, 0.3615]], "relaxed_in": "r²SCAN", "starting_structure": "a calculated one from the Alexandria database"}, "ground_state": {"method": "r²SCAN", "program": "dft", "energy_above_hull_meV_per_atom": 75, "magnetic_order": "none"}, "notes_on_the_results": {"notes": ["Two bands meet at the valence top, to within 5 meV."]}, "run_times": {"this_property": ["r²SCAN single point with band energies, 3 runs (8 atoms, 75 k-points): from 7 s (bands at 1 k-point) to 15 s (bands at 82 k-points) on 4 vCPUs (Intel Xeon), summing to 31 s.", "r²SCAN single point with band energies, 4 runs (8 atoms, 75 k-points): from 9 s (bands at 249 k-points) to 13 s (bands at 320 k-points) on 16 vCPUs (Intel Xeon), summing to 43 s.", "BoltzTraP2, band interpolation and Boltzmann transport (8 atoms, 4 bands, 572 irreducible k-points): 20 s on 4 vCPUs (AMD EPYC).", "Together these used 15 vCPU-minutes."]}}